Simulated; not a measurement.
{"formula": "YbCu", "space_group": "Pnma", "property": "surface energy and work function", "of": {"face": "(1 0 0)", "termination": "Cu, with Yb at 1.09 Å beneath it as cut"}, "method": {"name": "r²SCAN on a slab", "program": "dft", "known_error": "In our r²SCAN tests, work functions were 0.2 eV too low on average and up to 0.7 (37 faces of 16 crystals), and five elements' mean surface energies within 21% of measurement; compounds' are untested."}, "notes": ["The surface stress is rough: in our test on one face of a metal, it went from 0.8 to 1.9 N/m with the mesh and the thickness.", "The cut breaks 25.6 Yb–Cu (2.93 to 2.98 Å), 8.5 Cu–Cu (2.50 Å) and 8.5 Yb–Yb (3.66 Å) bonds per nm², for the two new faces together.", "The slab is bare and stoichiometric. A learned potential (PET-OMat) chose its cut and starting positions, from which r²SCAN relaxed it. A reconstruction may have been missed, and no other thickness was tried.", "The values leave out spin–orbit coupling.", "The remaining notes are on the crystal's structure and ground state.", "r²SCAN binds trivalent Yb too weakly, by about 0.6 eV for each Yb atom beyond its usual error, and divalent YbCl₂ by 0.4, in our tests against measurement. It also puts Yb's filled 4f levels too high, which narrows the gap of a compound of divalent Yb or closes it."], "caution": "The crystal's structure or ground state is in some doubt; see the notes after the results.", "structure": {"cell": {"a": 7.36, "b": 4.189, "c": 5.586}, "sites": [["Yb", "4c", 0.1798, 0.25, 0.1279], ["Cu", "4c", 0.0323, 0.25, 0.6142]], "relaxed_in": "r²SCAN", "starting_structure": "a measured one from the Crystallography Open Database", "slab": {"atoms": 16, "thickness_A": 14.7, "surface_cell": {"a": 4.19, "b": 5.59, "gamma": 90.0}}}, "values": {"surface_energy_J_per_m2": 1.26, "work_function_eV": 3.66, "tensile_surface_stress_averaged_over_directions_N_per_m": 0.4, "outer_atoms_move_out_from_slab_middle_A": {"Cu": -0.24}}, "ground_state": {"method": "r²SCAN", "program": "dft", "energy_above_hull_meV_per_atom": 0, "magnetic_order": "none"}, "notes_on_the_results": {"notes": ["Another cut of this face gives 1.07 J/m².", "The remaining notes are on the crystal's structure and ground state.", "Its volume ends 7% smaller than in the measured structure from which it began, which is beyond the usual error.", "Spin–orbit coupling takes the ground state's density of states at the Fermi level from 0.81 to 2.38 per eV per atom. So large a change may come from a sharp peak, and is then unreliable."]}, "run_times": {"this_property": ["The learned potential PET-OMat, first guess at the structure, which DFT may not use (8 atoms): 11 s on 4 vCPUs (AMD EPYC).", "The learned potential PET-OMat, screening and relaxations of candidate slabs, 3 runs (at most 112 atoms): from 37 s (1 face) to 3.3 min (14 faces) on 16 vCPUs (AMD EPYC), summing to 5.0 min.", "r²SCAN relaxation in a fixed cell, 4 runs (cell with vacuum): from 17 s (16 atoms, 63 k-points, 4 steps) to 68 s (40 atoms, 28 k-points, 4 steps) on 16 vCPUs (AMD EPYC), summing to 2.5 min.", "r²SCAN single point, 7 runs: from 14 s (8 atoms, 1,170 k-points) to 84 s (40 atoms, 50 k-points, cell with vacuum) on 16 vCPUs, summing to 5.2 min.", "Together these used 3.4 vCPU-hours.", "These runs were for 4 cuts of its faces together."]}}